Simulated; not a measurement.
{"formula": "Ag4ZnAl2", "space_group": "R-3m", "property": "plasma frequency and Fermi velocity", "method": {"name": "r²SCAN", "program": "The DFT code and BoltzTraP2 26.3.1", "known_error": "In our tests on 28 metals, its plasma frequencies missed the measured ones by 13% in the median and were mostly too high, most of all in the magnets Fe and FeSn, at 1.7 and 2.6 times the measured."}, "notes": ["BoltzTraP2 interpolated the bands from 169 irreducible k-points. The sums over the Fermi surface are at 300 K, without spin–orbit coupling. The plasma frequency is Drude's, unscreened. All electrons are taken to have one mean free path λ, which isn't calculated. Correlations that make electrons heavier are left out."], "values": {"plasma_frequency_eV": 7.6, "rms_fermi_velocity_1e5_m_per_s": 11.9, "resistivity_times_mean_free_path_1e-16_ohm_m2": 10.5, "lowest_plasma_frequency_eV": 7.02, "highest_plasma_frequency_eV": 7.88, "resistivity_times_mean_free_path_along_best_axis_1e-16_ohm_m2": 9.86, "resistivity_times_mean_free_path_along_worst_axis_1e-16_ohm_m2": 12.1}, "structure": {"cell": {"a": 4.405, "c": 21.431}, "sites": [["Ag", "6c", 0, 0, 0.128], ["Ag", "6c", 0, 0, 0.3796], ["Zn", "3a", 0, 0, 0], ["Al", "6c", 0, 0, 0.2506]], "relaxed_in": "r²SCAN", "starting_structure": "a calculated one from the Alexandria database"}, "ground_state": {"method": "r²SCAN", "program": "dft", "energy_above_hull_meV_per_atom": 76, "magnetic_order": "none"}, "notes_on_the_results": {"notes": ["The plasma frequency is 7.88 eV in the ab plane and 7.02 along c, with a root mean square of 7.60. On their own k-mesh, these sums have 0.27 states per eV and atom at the Fermi level.", "The resistivity times λ is 9.86 × 10⁻¹⁶ Ω m² in the ab plane and 12.1 along c, with a harmonic mean of 10.5."]}, "run_times": {"this_property": ["r²SCAN single point with band energies, 2 runs (7 atoms, 392 k-points): 7 s (bands at 88 k-points) and 9 s (bands at 169 k-points) on 4 vCPUs (AMD EPYC).", "r²SCAN single point with band energies (7 atoms, 392 k-points, bands at 320 k-points): 8 s on 16 vCPUs (AMD EPYC).", "BoltzTraP2, band interpolation and Boltzmann transport, 2 runs (7 atoms, 5 bands): 12 s (88 irreducible k-points) and 14 s (169 irreducible k-points) on 4 vCPUs (Intel Xeon).", "Together these used 4.9 vCPU-minutes."]}}